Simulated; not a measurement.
{"formula": "Nb14WFe", "space_group": "Cmmm", "property": "orbital make-up of the electronic states", "method": {"name": "r²SCAN, with Löwdin's projections of the states", "program": "our DFT code", "known_error": "In our tests on 61 crystals, our DFT code and VASP agreed within 0.05 eV on a centre and 1 point on a share nine times in ten, but another choice of orbitals often changes a share by 10 to 60% of itself, and typically moves a centre by 0.1 eV, or by 0.3 for an early metal's d and 0.7 for a metal's p."}, "notes": ["Our DFT code projects the states on free atoms' orbitals, made orthogonal by Löwdin's method, and our own script averages over energy, so counts and shares are approximate.", "A shell's centre is the mean energy of the middle 80% of its filled states, over all its element's atoms, and its marks are the means around their 10% and 90% points. Its count includes its share of the bonds, so a formally empty shell has one too.", "Energies are from the Fermi level, and states are counted down to −12 eV, or −17 for Nb 4d and W 5d. A shell may have gaps between its marks, so its centre is a mean and needn't be a level. Weight in a distant band can pull a mark far out, and the centre too.", "Densities of states are of both spins, and are converged to about 5%, except beside narrow peaks and in dips. Those at the Fermi level are averaged over about 0.1 eV, so beside a steep edge they take in its tail.", "The rest of the states lies in shells that aren't named, such as most elements' outer s, or in no orbital, as between the atoms. Most metals' empty p shells aren't projected on, so their neighbours' counts and shares take in part of that weight.", "These states are calculated without spin–orbit coupling, which would split W 5d.", "The remaining notes are on the crystal's structure and ground state.", "r²SCAN puts the magnetic metals Cr, Fe and Co too low in energy beside many of their compounds, so one that has been made can seem unstable, most of all where that element is among its competing phases.", "r²SCAN can give a metal moments that are too large, or that the real one lacks, and can choose the wrong order."], "values": {"filled_shells": {"Nb 4d": {"electrons_per_atom": 4.2, "centre_eV": -1.75, "lower_mark_eV": -3.4, "upper_mark_eV": -0.3}, "W 5d": {"electrons_per_atom": 5.0, "centre_eV": -2.0, "lower_mark_eV": -3.6, "upper_mark_eV": -0.5}, "Fe 3d": {"electrons_per_atom": 6.7, "centre_eV": -2.24, "lower_mark_eV": -3.6, "upper_mark_eV": -0.5}}, "states_at_the_fermi_level_per_eV_per_atom": 1.12, "mean_states_per_eV_per_atom_in_ranges_from_the_fermi_level": {"−1.5 to 0 eV": 1.42, "−0.3 to 0 eV": 1.37, "0 to 0.3 eV": 0.95, "0 to 1.5 eV": 0.65}, "shares_at_the_fermi_level_percent": {"Nb 4d": 77, "Fe 3d": 6, "W 5d": 3, "the rest": 14}, "states_at_the_fermi_level_per_eV_per_atom_of_its_element": {"Nb 4d": 0.99, "W 5d": 0.62, "Fe 3d": 1.04}}, "structure": {"cell": {"a": 6.538, "b": 9.219, "c": 9.276}, "sites": [["Nb", "2a", 0, 0, 0], ["Nb", "2b", 0.5, 0, 0], ["Nb", "4e", 0.25, 0.25, 0], ["Nb", "4f", 0.25, 0.25, 0.5], ["Nb", "8n", 0, 0.25, 0.2514], ["Nb", "8o", 0.25, 0, 0.2617], ["W", "2c", 0.5, 0, 0.5], ["Fe", "2d", 0, 0, 0.5]], "relaxed_in": "r²SCAN", "starting_structure": "a guess, made by putting other elements into a known structure and scaling its cell"}, "ground_state": {"method": "r²SCAN", "program": "our DFT code", "energy_above_hull_meV_per_atom": 31, "magnetic_order": "antiferromagnetic"}, "notes_on_the_results": {"notes": ["Within 1.5 eV of the Fermi level the density of states, per eV and atom and averaged over about 0.1 eV, is highest (1.60) at −0.40 eV. It stays above half of that from −2.12 to +0.28 eV, which reaches beyond those 1.5 eV. Within 1.5 eV of the Fermi level it is lowest (0.46) at +1.30 eV."]}, "run_times": {"this_property": ["Our DFT code, r²SCAN single point with density of states (32 atoms, 96 k-points, 490-point k-mesh for the density of states, spin-polarised): 2.5 min on 16 vCPUs (AMD EPYC)."]}}